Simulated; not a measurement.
{"formula": "TlBiTe2", "space_group": "R-3m", "property": "point defect", "of": {"defect": "Bi on Tl's site"}, "method": {"name": "r²SCAN+rVV10 supercell at one k-point, searched from several starting structures in PBEsol, corrected for its size, and set against HSE06's band edges", "program": "VASP 6.6.1, with our DFT code for the band edges and the permittivity, and pydefect 0.10.1 for the correction"}, "notes": ["Charges from +2 to 0 were calculated, in a supercell of 48 atoms whose images lie 12.2 Å apart. There, at one mean-value k-point, away from Γ, VASP relaxed ten defect structures with PBEsol, and then, with r²SCAN+rVV10, the best at each charge that the defect held. A relaxation stops, often at its first step in the second functional, once it is predicted to gain under 4 meV more in the first or 8 meV in the second, and that gain is counted. One that runs out of steps may have up to 50 meV left. The size correction (after Kumagai and Oba) uses a static permittivity of 65 to 114 by axis.", "Only the nearest neighbours are listed, so longer bonds may be left out.", "The remaining notes are on the crystal's structure and ground state.", "Without spin–orbit coupling, the gap in r²SCAN+rVV10 of a compound of Pb, Bi or Po can be far wider than the real one, as it is in PbTe and Bi₂Te₃.", "With spin–orbit coupling a gap in r²SCAN+rVV10 is usually too narrow, so it needn't be nearer the real one than the gap without."], "caution": "Some of these results are doubtful; see the notes after them.", "values": {"host_band_gap_eV": 0.67, "stable_charges": [2, 1, 0], "further_charges_may_be_stable": true, "transition_levels": [{"charges": "+2/+1", "above_valence_band_eV": 0.66, "below_conduction_band_eV": 0.0, "kind": "shallow donor"}, {"charges": "+1/0", "above_valence_band_eV": 0.67, "below_conduction_band_eV": 0.0, "kind": "shallow donor"}], "formation_energy_with_fermi_level_at_valence_band_top_eV": {"+2": -0.24, "+1": 0.42, "0": 1.09}, "formation_energy_with_fermi_level_in_mid_gap_eV": 0.43, "growth_for_these_energies": {"favours_the_defect": "most", "chemical_potentials_from_elements_at_0_K_eV": {"Bi": -0.04, "Tl": -0.5}, "in_equilibrium_with": ["solid Bi₂Te₃ from the Materials Project", "solid Bi₄Te₃ from the Materials Project"]}, "opposite_growth": {"chemical_potentials_from_elements_at_0_K_eV": {"Bi": -0.83, "Tl": -0.55}, "in_equilibrium_with": ["elemental Te", "solid Tl₉BiTe₆ from the Materials Project"], "adds_to_formation_energy_eV": 0.75}}, "structure": {"cell": {"a": 4.522, "c": 23.504}, "sites": [["Tl", "3a", 0, 0, 0], ["Bi", "3b", 0, 0, 0.5], ["Te", "6c", 0, 0, 0.242]], "relaxed_in": "r²SCAN+rVV10", "starting_structure": "a calculated one from the Materials Project"}, "ground_state": {"method": "r²SCAN+rVV10", "program": "our DFT code", "energy_above_hull_meV_per_atom": 0, "magnetic_order": "none"}, "notes_on_the_results": {"notes": ["Aligned by the mean electrostatic potential, HSE06's valence-band top lies 0.10 eV below r²SCAN+rVV10's, and its conduction-band bottom 0.02 eV above r²SCAN+rVV10's, whose gap is 0.55 eV with the supercell's settings. Spin–orbit coupling is left out, and may narrow that gap by up to about 1 eV. Unless it is said below, a deep level stays put while those edges move, so its depth changes by that edge's shift.", "The level (+2/+1) is shallow: no deeper state of its electron was found by a search that began in PBEsol, and a hydrogen-like model with a calculated band mass of 0.16 free-electron masses binds it by under 0.01 eV. The level (+1/0) is shallow: no deeper state of its electron was found by a search that began in PBEsol, and a hydrogen-like model with a calculated band mass of 0.16 free-electron masses binds it by under 0.01 eV.", "At a charge of +2, it has 6 Te at 3.17 to 3.25 Å, where Tl had 6 Te at 3.38 Å.", "No run was made at a negative charge, since the search stops where PBEsol shows no level of the defect's own for more electrons, so such a state isn't ruled out.", "With the Fermi level less than 0.12 eV above the valence-band top its energy is below zero, so it would form until it had pushed the Fermi level back."], "on_the_method": {"known_error": "This sort of defect wasn't checked systematically, but donors' levels deeper than 0.1 eV were 0.4 eV from measured ones on average, and anion vacancies' 0.6 eV; formation energies were 0.5 eV off for Schottky and Frenkel pairs, nearly all in halides, and a like calculation of neutral oxygen vacancies was 0.8 eV off."}}, "run_times": {"this_property": ["Our DFT code, r²SCAN single point, 2 runs (4 atoms): 7 s (64 k-points) and 10 s (256 k-points) on 4 vCPUs (AMD EPYC).", "Our DFT code, r²SCAN single point with band energies, 3 runs (4 atoms, 196 k-points): from 5 s (bands at 11 k-points) to 15 s (bands at 98 k-points) on 4 vCPUs (AMD EPYC), summing to 27 s.", "Our DFT code, HSE06 single point with band energies (4 atoms, 108 k-points, bands at 2 k-points): 33 s on 16 vCPUs (AMD EPYC).", "Our DFT code, r²SCAN single point with band energies (4 atoms, 196 k-points, bands at 4 k-points): 8 s on 4 vCPUs (Intel Xeon 6975P-C).", "Our DFT code, r²SCAN DFPT Γ-point phonons, permittivity and Born charges with their ground state (4 atoms, 256 k-points, further k-points of its own for the field's response): 3.3 min on 4 vCPUs (Intel Xeon Platinum 8175M).", "pydefect, finite-size charge corrections, 6 runs: 2 to 3 s each on 4 vCPUs, summing to 14 s.", "Its runs, timed or not, include those on the perfect crystal, and any on an element, but not those behind its hull of competing phases."]}}